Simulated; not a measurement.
{"formula": "Ti4Al5", "space_group": "I4/mmm", "property": "orbital make-up of the electronic states", "method": {"name": "r²SCAN, with Löwdin's projections of the states", "program": "our DFT code", "known_error": "In our tests on 61 crystals, our DFT code and VASP agreed within 0.05 eV on a centre and 1 point on a share nine times in ten, but another choice of orbitals often changes a share by 10 to 60% of itself, and typically moves a centre by 0.1 eV, or by 0.3 for an early metal's d and 0.7 for a metal's p."}, "notes": ["Our DFT code projects the states on free atoms' orbitals, made orthogonal by Löwdin's method, and our own script averages over energy, so counts and shares are approximate.", "A shell's centre is the mean energy of the middle 80% of its filled states, over all its element's atoms, and its marks are the means around their 10% and 90% points. Its count includes its share of the bonds, so a formally empty shell has one too.", "Energies are from the Fermi level, and states are counted down to −17 eV. A shell may have gaps between its marks, so its centre is a mean and needn't be a level. Weight in a distant band can pull a mark far out, and the centre too.", "Densities of states are of both spins, and are converged to about 5%, except beside narrow peaks and in dips. Those at the Fermi level are averaged over about 0.1 eV, so beside a steep edge they take in its tail.", "The rest of the states lies in shells that aren't named, such as most elements' outer s, or in no orbital, as between the atoms. Most metals' empty p shells aren't projected on, so their neighbours' counts and shares take in part of that weight."], "caution": "The crystal's structure or ground state is in some doubt; see the notes after the results.", "structure": {"cell": {"a": 8.681, "c": 3.832}, "sites": [["Ti", "8i", 0.3213, 0, 0], ["Al", "2a", 0, 0, 0], ["Al", "8h", 0.3303, 0.3303, 0]], "relaxed_in": "r²SCAN", "starting_structure": "a calculated one from the Alexandria database"}, "values": {"filled_shells": {"Ti 3d": {"electrons_per_atom": 3.0, "centre_eV": -1.36, "lower_mark_eV": -3.7, "upper_mark_eV": -0.2}, "Al 3p": {"electrons_per_atom": 2.3, "centre_eV": -3.44, "lower_mark_eV": -7.3, "upper_mark_eV": -0.9}}, "states_at_the_fermi_level_per_eV_per_atom": 0.73, "mean_states_per_eV_per_atom_in_ranges_from_the_fermi_level": {"−1.5 to 0 eV": 0.74, "−0.3 to 0 eV": 0.81, "0 to 0.3 eV": 0.66, "0 to 1.5 eV": 0.7}, "shares_at_the_fermi_level_percent": {"Ti 3d": 74, "Al 3p": 19, "the rest": 7}, "states_at_the_fermi_level_per_eV_per_atom_of_its_element": {"Ti 3d": 1.22, "Al 3p": 0.25}}, "ground_state": {"method": "r²SCAN", "program": "our DFT code", "energy_above_hull_meV_per_atom": 64, "magnetic_order": "antiferromagnetic", "kind_of_order_is_decided_in_this_method": false}, "notes_on_the_results": {"notes": ["Within 1.5 eV of the Fermi level the density of states, per eV and atom and averaged over about 0.1 eV, is highest (0.97) at the upper end of that range. Within 1.5 eV of the Fermi level it is lowest (0.42) at +0.65 eV.", "The remaining notes are on the crystal's structure and ground state.", "The magnetic order is undecided, since the lowest states are too close to rank with confidence. DFT often gives a metal weak moments that the real one lacks, so this one's may not be real."]}, "run_times": {"this_property": ["Our DFT code, r²SCAN single point with density of states (18 atoms, 180 k-points, 1,210-point k-mesh for the density of states, spin-polarised): 70 s on 16 vCPUs (AMD EPYC)."]}}